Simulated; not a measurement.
{"material": "amorphous Zn₀.₈Al₀.₂O₁.₁ on GaN", "family": "amorphous insulators on GaN and silicon carbide", "design": {"channel": "GaN", "host": "Zn", "guest": "Al", "share": 0.2, "nitrogen": 0}, "what": "one cell of amorphous Zn₀.₈Al₀.₂O₁.₁", "formula": "Al14Zn56O77", "method": "Quenched from the melt with the learned potential PET-MAD, which also gave the vibrations, and relaxed with its cell in r²SCAN (our DFT code). The gap with vibrations is from one snapshot, so its difference from the gap at rest is noisy. A gap is at Γ. It passes over one filled level for every 20 anions, and up to as many empty ones that are spread over fewer than ten atoms. The optical permittivity is from r²SCAN in VASP.", "check_against_measurements": {"summary": "Barriers for holes were compared with 18 photoemission values from three groups, mostly of simple oxides on GaN. A change of insulator within one group's values was 0.63 eV off, against 1.03 eV for predicting no change, but among the metal oxides alone it was hardly better than predicting no change. Barriers for electrons failed the same check (1.6 eV off, no better than no change), and oxynitrides, the interface's own dipole and the other properties are unchecked.", "properties": {"barrier for holes": {"bar": "missed, with an error in a change of 0.63 eV, where 0.5 was allowed and predicting no change gives 1.03", "least_change_taken_as_resolved": "0.65 eV"}}, "failed": {"barrier for electrons": "an error in a change of 1.63 eV, against a bar of 0.50 and 1.60 for predicting no change"}}, "known_limit": "Against 12 measured cases on GaN and SiC, ten of this method's conduction edges were within about 0.8 eV, as often high as low. MgO's was about 3 eV too low, and that of an oxide of Al and Ti 1.5 eV too high. So a change in the barrier for electrons between insulators was no better than predicting none.", "caveats": ["By our own rule, a cell is partly crystallised if its cations' strongest Bragg peak is over half a perfect crystal's. Glassy ones have 0.15 to 0.4 of it, and some lie between.", "The hybrid's gaps of these glasses can miss those of real films by about 2 eV either way. Silica's is 9.9 eV against a measured 8.9 (Afanas'ev and Stesmans, 2000), and MgO's barriers on GaN are 2.3 eV for holes and 0.1 for electrons, against a measured 1.2 and 2.8 (Supardan and colleagues, 2019)."], "quench_ps": 15.3, "partly_crystallised": false, "density_g_cm3": 4.715, "optical_permittivity_zz": 3.596, "gap_ev": {"r2scan": 1.827, "hse06": 3.07, "dielectric_dependent_pbe0": 4.071, "dielectric_dependent_pbe0_with_vibrations": 3.817}, "cations": {"Al": {"anions_around": 4.0, "median_bond_angstrom": 1.758}, "Zn": {"anions_around": 3.929, "median_bond_angstrom": 1.976}}, "largest_force_left_ev_angstrom": 0.051, "structure_from_learned_potential": {"lattice_angstrom": [[12.467, 0.0, 0.0], [0.0, 12.467, 0.0], [0.0, 0.0, 12.467]], "sites_fractional": [["O", 0.246, 0.1829, 0.3777], ["O", 0.8765, 0.2391, 0.0892], ["Zn", 0.5445, 0.2873, 0.9552], ["O", 0.2212, 0.785, 0.1856], ["Zn", 0.3053, 0.8317, 0.0651], ["O", 0.1232, 0.6157, 0.0022], ["Zn", 0.7636, 0.541, 0.3667], ["Al", 0.9921, 0.2273, 0.5353], ["Zn", 0.6912, 0.9145, 0.0287], ["O", 0.4652, 0.525, 0.3659], ["Zn", 0.7086, 0.9298, 0.7322], ["O", 0.0487, 0.8011, 0.8702], ["Al", 0.4834, 0.7054, 0.9065], ["O", 0.3524, 0.3484, 0.5389], ["Zn", 0.2214, 0.5172, 0.2521], ["Al", 0.4012, 0.2568, 0.6415], ["O", 0.5483, 0.5314, 0.6881], ["O", 0.8643, 0.9033, 0.7335], ["O", 0.4366, 0.899, 0.6091], ["Zn", 0.3133, 0.4497, 0.6552], ["O", 0.5102, 0.4319, 0.9553], ["Zn", 0.1307, 0.8592, 0.7427], ["Zn", 0.5711, 0.1751, 0.4623], ["O", 0.0861, 0.5835, 0.2499], ["Zn", 0.8559, 0.2815, 0.7546], ["Zn", 0.2722, 0.0408, 0.8981], ["O", 0.5054, 0.5944, 0.1285], ["Al", 0.5408, 0.825, 0.5483], ["Al", 0.0051, 0.2975, 0.1064], ["O", 0.8694, 0.0701, 0.242], ["Zn", 0.8397, 0.6963, 0.639], ["O", 0.3916, 0.9819, 0.8204], ["Al", 0.0479, 0.661, 0.8928], ["O", 0.1106, 0.2524, 0.6047], ["O", 0.8725, 0.7854, 0.5275], ["O", 0.6503, 0.6306, 0.3116], ["Zn", 0.3841, 0.1422, 0.3255], ["Zn", 0.6079, 0.6727, 0.7177], ["Zn", 0.0009, 0.1384, 0.2784], ["O", 0.0665, 0.9957, 0.6869], ["Zn", 0.3925, 0.5141, 0.0304], ["O", 0.23, 0.9521, 0.4808], ["Zn", 0.0963, 0.8808, 0.2385], ["O", 0.5274, 0.2438, 0.1032], ["O", 0.5842, 0.1729, 0.8666], ["O", 0.9706, 0.996, 0.9328], ["O", 0.291, 0.1607, 0.0173], ["O", 0.4685, 0.0534, 0.4256], ["Zn", 0.2304, 0.2534, 0.5139], ["O", 0.9549, 0.5779, 0.6296], ["Zn", 0.8548, 0.8122, 0.139], ["O", 0.2654, 0.4936, 0.1092], ["Zn", 0.7444, 0.8711, 0.5115], ["Zn", 0.3458, 0.6632, 0.534], ["O", 0.8083, 0.8075, 0.9905], ["Al", 0.7886, 0.1103, 0.5611], ["Zn", 0.7679, 0.6773, 0.9078], ["Zn", 0.4863, 0.9355, 0.3324], ["O", 0.218, 0.9477, 0.0138], ["O", 0.7134, 0.3257, 0.719], ["Zn", 0.9696, 0.4958, 0.276], ["Zn", 0.8028, 0.3006, 0.3881], ["O", 0.6109, 0.8652, 0.4273], ["O", 0.9155, 0.6123, 0.9043], ["O", 0.6081, 0.4236, 0.2183], ["O", 0.3867, 0.351, 0.7469], ["Zn", 0.7606, 0.3859, 0.1596], ["O", 0.2037, 0.3784, 0.9358], ["O", 0.6953, 0.0658, 0.6561], ["Zn", 0.9396, 0.7382, 0.3913], ["Zn", 0.525, 0.0288, 0.8572], ["O", 0.0955, 0.7885, 0.599], ["Al", 0.1538, 0.4762, 0.0202], ["O", 0.9205, 0.3959, 0.8294], ["O", 0.762, 0.6346, 0.7492], ["O", 0.4357, 0.7901, 0.0079], ["Al", 0.3962, 0.8632, 0.7418], ["O", 0.2522, 0.7294, 0.4349], ["O", 0.4931, 0.2614, 0.3379], ["Zn", 0.3601, 0.0188, 0.5419], ["Zn", 0.2252, 0.0578, 0.1323], ["Zn", 0.1609, 0.1273, 0.6884], ["Zn", 0.3162, 0.7634, 0.3043], ["Al", 0.1927, 0.2414, 0.944], ["O", 0.7263, 0.1923, 0.4632], ["O", 0.0218, 0.431, 0.0674], ["Zn", 0.9419, 0.0477, 0.7687], ["O", 0.0207, 0.134, 0.433], ["O", 0.0417, 0.2845, 0.2406], ["O", 0.1846, 0.1508, 0.8362], ["O", 0.7107, 0.2382, 0.2316], ["Al", 0.7885, 0.1464, 0.1565], ["Zn", 0.4163, 0.1499, 0.1014], ["O", 0.9298, 0.3416, 0.4791], ["O", 0.8375, 0.4184, 0.2885], ["O", 0.8423, 0.9928, 0.4982], ["Zn", 0.101, 0.6862, 0.1377], ["O", 0.6141, 0.6555, 0.9294], ["O", 0.8346, 0.8205, 0.2943], ["O", 0.8551, 0.1541, 0.846], ["O", 0.0788, 0.2107, 0.025], ["Zn", 0.271, 0.6463, 0.7946], ["Zn", 0.8986, 0.8644, 0.8796], ["Zn", 0.071, 0.9008, 0.9984], ["O", 0.452, 0.8083, 0.2642], ["Zn", 0.5667, 0.574, 0.4779], ["O", 0.6958, 0.4957, 0.5014], ["Zn", 0.6205, 0.5284, 0.0214], ["Zn", 0.8932, 0.5267, 0.7636], ["Zn", 0.6745, 0.7845, 0.2996], ["O", 0.3887, 0.5976, 0.886], ["O", 0.658, 0.9592, 0.8782], ["Zn", 0.6641, 0.4388, 0.64], ["Zn", 0.96, 0.9015, 0.599], ["Zn", 0.174, 0.2977, 0.3032], ["Zn", 0.8607, 0.9657, 0.348], ["O", 0.0555, 0.8424, 0.3833], ["O", 0.6547, 0.8325, 0.1531], ["O", 0.4918, 0.6953, 0.5316], ["Zn", 0.1521, 0.0552, 0.4023], ["Zn", 0.6312, 0.198, 0.7123], ["Zn", 0.4746, 0.4705, 0.8078], ["Zn", 0.9513, 0.1417, 0.9697], ["O", 0.7266, 0.0665, 0.0613], ["O", 0.3116, 0.1457, 0.6213], ["Zn", 0.1017, 0.6359, 0.6411], ["O", 0.6546, 0.8153, 0.6344], ["Zn", 0.9287, 0.4857, 0.5141], ["O", 0.3719, 0.0477, 0.203], ["Al", 0.55, 0.5457, 0.2543], ["O", 0.2575, 0.4106, 0.3474], ["O", 0.1223, 0.6064, 0.7897], ["Zn", 0.7264, 0.1067, 0.9127], ["O", 0.5264, 0.2186, 0.6027], ["Al", 0.5779, 0.2878, 0.2264], ["O", 0.494, 0.77, 0.7826], ["Zn", 0.5235, 0.755, 0.1327], ["O", 0.8973, 0.1744, 0.6278], ["Al", 0.1608, 0.8287, 0.4789], ["O", 0.9101, 0.5884, 0.3961], ["O", 0.2725, 0.8011, 0.7585], ["O", 0.2615, 0.5856, 0.6321], ["Zn", 0.8975, 0.4607, 0.9676], ["O", 0.7607, 0.4715, 0.037], ["O", 0.0113, 0.8181, 0.1213], ["O", 0.1197, 0.0346, 0.2415], ["Zn", 0.4034, 0.3876, 0.3943]]}, "structure_after_r2scan": {"lattice_angstrom": [[12.457, 0.144, 0.415], [0.144, 12.209, -0.398], [0.415, -0.398, 12.234]], "sites_fractional": [["O", 0.2521, 0.1956, 0.3676], ["O", 0.8743, 0.238, 0.1083], ["Zn", 0.5318, 0.2939, 0.971], ["O", 0.2288, 0.8151, 0.1848], ["Zn", 0.3239, 0.8989, 0.0871], ["O", 0.0954, 0.618, 0.9969], ["Zn", 0.7586, 0.5321, 0.3715], ["Al", 0.9849, 0.2265, 0.5489], ["Zn", 0.6842, 0.9126, 0.0454], ["O", 0.4598, 0.5266, 0.3811], ["Zn", 0.7074, 0.9262, 0.7406], ["O", 0.0448, 0.7907, 0.8548], ["Al", 0.4795, 0.7171, 0.9113], ["O", 0.345, 0.3468, 0.5382], ["Zn", 0.2051, 0.5766, 0.2953], ["Al", 0.3846, 0.2553, 0.6408], ["O", 0.5276, 0.5177, 0.6753], ["O", 0.8636, 0.9038, 0.7387], ["O", 0.4308, 0.8902, 0.5959], ["Zn", 0.3587, 0.4727, 0.6437], ["O", 0.4917, 0.4391, 0.966], ["Zn", 0.1285, 0.866, 0.7362], ["Zn", 0.5695, 0.1664, 0.4648], ["O", 0.0618, 0.6319, 0.261], ["Zn", 0.8416, 0.2793, 0.7668], ["Zn", 0.272, 0.0522, 0.8854], ["O", 0.4985, 0.5983, 0.14], ["Al", 0.5491, 0.8213, 0.5365], ["Al", 0.9979, 0.3016, 0.1295], ["O", 0.8733, 0.0697, 0.2628], ["Zn", 0.8689, 0.6425, 0.6305], ["O", 0.396, 0.9924, 0.8063], ["Al", 0.0386, 0.6495, 0.8762], ["O", 0.0926, 0.2861, 0.6207], ["O", 0.8884, 0.7578, 0.5346], ["O", 0.6595, 0.6198, 0.3004], ["Zn", 0.3905, 0.1274, 0.3156], ["Zn", 0.5918, 0.6742, 0.6935], ["Zn", 0.9941, 0.147, 0.3113], ["O", 0.0663, 0.0003, 0.6829], ["Zn", 0.3752, 0.5384, 0.0457], ["O", 0.2489, 0.9313, 0.4405], ["Zn", 0.0906, 0.8969, 0.2358], ["O", 0.5251, 0.2281, 0.1091], ["O", 0.5791, 0.1739, 0.8769], ["O", 0.9767, 0.9971, 0.9281], ["O", 0.2897, 0.1808, 0.0199], ["O", 0.4762, 0.0464, 0.4125], ["Zn", 0.2161, 0.2613, 0.5148], ["O", 0.0012, 0.5418, 0.6117], ["Zn", 0.8751, 0.8043, 0.1239], ["O", 0.241, 0.5465, 0.1301], ["Zn", 0.7607, 0.8425, 0.5205], ["Zn", 0.3706, 0.6542, 0.4774], ["O", 0.8009, 0.8005, 0.993], ["Al", 0.7835, 0.0991, 0.5706], ["Zn", 0.7581, 0.6688, 0.8793], ["Zn", 0.537, 0.9287, 0.3149], ["O", 0.2155, 0.9674, 0.0027], ["O", 0.7028, 0.3364, 0.7435], ["Zn", 0.9629, 0.5092, 0.2521], ["Zn", 0.7736, 0.3058, 0.4024], ["O", 0.6372, 0.8621, 0.4273], ["O", 0.9039, 0.6107, 0.8728], ["O", 0.5998, 0.4181, 0.212], ["O", 0.3729, 0.358, 0.7488], ["Zn", 0.7577, 0.3936, 0.1517], ["O", 0.2016, 0.395, 0.9535], ["O", 0.6911, 0.0659, 0.6752], ["Zn", 0.9569, 0.7212, 0.375], ["Zn", 0.5256, 0.0264, 0.858], ["O", 0.106, 0.7854, 0.5904], ["Al", 0.1404, 0.493, 0.0433], ["O", 0.9537, 0.3705, 0.8212], ["O", 0.7399, 0.6088, 0.7117], ["O", 0.4425, 0.808, 0.0242], ["Al", 0.3925, 0.8632, 0.7341], ["O", 0.2441, 0.7043, 0.4037], ["O", 0.4827, 0.2593, 0.3429], ["Zn", 0.3645, 0.0117, 0.5291], ["Zn", 0.1747, 0.0983, 0.1052], ["Zn", 0.1494, 0.1339, 0.6879], ["Zn", 0.3147, 0.8204, 0.3066], ["Al", 0.1931, 0.2568, 0.9476], ["O", 0.7211, 0.1787, 0.4779], ["O", 0.0201, 0.4392, 0.1068], ["Zn", 0.9319, 0.0502, 0.7699], ["O", 0.0453, 0.1277, 0.4555], ["O", 0.0441, 0.2822, 0.257], ["O", 0.1914, 0.1688, 0.8306], ["O", 0.7004, 0.23, 0.2583], ["Al", 0.7912, 0.1413, 0.1793], ["Zn", 0.4092, 0.1376, 0.0955], ["O", 0.9139, 0.3196, 0.4767], ["O", 0.8366, 0.4123, 0.2758], ["O", 0.8483, 0.9769, 0.5069], ["Zn", 0.1281, 0.7026, 0.131], ["O", 0.6082, 0.6552, 0.9231], ["O", 0.8476, 0.8036, 0.2815], ["O", 0.8444, 0.1591, 0.8638], ["O", 0.0784, 0.214, 0.0331], ["Zn", 0.2745, 0.6515, 0.7885], ["Zn", 0.8956, 0.8647, 0.8839], ["Zn", 0.0824, 0.8977, 0.9795], ["O", 0.4588, 0.7908, 0.3108], ["Zn", 0.5595, 0.5313, 0.5043], ["O", 0.6935, 0.4488, 0.492], ["Zn", 0.6103, 0.5323, 0.0189], ["Zn", 0.0503, 0.4372, 0.7223], ["Zn", 0.6929, 0.7697, 0.2926], ["O", 0.3807, 0.6112, 0.8946], ["O", 0.6518, 0.9544, 0.895], ["Zn", 0.6878, 0.4572, 0.6599], ["Zn", 0.9606, 0.8904, 0.5965], ["Zn", 0.1768, 0.3154, 0.3023], ["Zn", 0.8734, 0.949, 0.3513], ["O", 0.0492, 0.8545, 0.3851], ["O", 0.627, 0.861, 0.1836], ["O", 0.5124, 0.6845, 0.5324], ["Zn", 0.1745, 0.0559, 0.3873], ["Zn", 0.6178, 0.2086, 0.7193], ["Zn", 0.4621, 0.4682, 0.8181], ["Zn", 0.9423, 0.1431, 0.9795], ["O", 0.7381, 0.0611, 0.076], ["O", 0.2935, 0.145, 0.6054], ["Zn", 0.1327, 0.6305, 0.6192], ["O", 0.6485, 0.8193, 0.6362], ["Zn", 0.9495, 0.4639, 0.4877], ["O", 0.3808, 0.023, 0.1865], ["Al", 0.5463, 0.5474, 0.2614], ["O", 0.2451, 0.4389, 0.349], ["O", 0.1297, 0.5793, 0.775], ["Zn", 0.7136, 0.1079, 0.9313], ["O", 0.5121, 0.2029, 0.6132], ["Al", 0.5738, 0.2811, 0.2316], ["O", 0.4855, 0.7721, 0.7832], ["Zn", 0.5057, 0.7604, 0.154], ["O", 0.8901, 0.1672, 0.6382], ["Al", 0.1597, 0.819, 0.4617], ["O", 0.9026, 0.5751, 0.4013], ["O", 0.2668, 0.8093, 0.7653], ["O", 0.2905, 0.604, 0.6135], ["Zn", 0.8694, 0.4645, 0.9199], ["O", 0.7487, 0.4613, 0.0187], ["O", 0.0241, 0.8311, 0.1103], ["O", 0.1174, 0.0503, 0.2388], ["Zn", 0.385, 0.3861, 0.3881]]}, "run_times": ["r²SCAN and HSE06 on the channel's crystal in our DFT code (4 atoms): 11 s on 16 vCPUs (Intel Xeon).", "melt, quench and vibrations of the glass with PET-MAD, 6 runs (147 atoms): 2,968 to 3,508 s each on 4 vCPUs (AMD EPYC, Intel Xeon).", "r²SCAN relaxation of the glass in our DFT code, 6 runs (147 atoms): 330 to 1,006 s each on 16 vCPUs (Intel Xeon).", "levels of the glass in our DFT code, once with HSE06 and twice with dielectric-dependent PBE0, 6 runs (147 atoms): 983 to 1,627 s each on 16 vCPUs (Intel Xeon).", "melt and quench of the insulator on the channel with PET-MAD, 10 runs (324 atoms): 798 to 3,679 s each on 16 vCPUs (AMD EPYC, Intel Xeon).", "r²SCAN relaxation of the stack in our DFT code, 10 runs (414 atoms): 394 to 1,467 s each on 16 vCPUs (Intel Xeon)."]}